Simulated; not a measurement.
{"film": "W", "face": "W(110)", "precursor": "WCl6", "co_reactants": ["O2"], "about": "A calculated cycle of thermal atomic layer deposition (ALD), in growth on one face of the film itself, so it says nothing of nucleation on another material. Its values are calculated, and use a measurement only where they say so. The precursor and the process may never have been tried, and volatility wasn't calculated. * marks an adsorbed species, (g) a gas and (s) a solid. Formulas show which atoms are joined, and no multiple bonds.", "caveat": "In rev-vdW-DF2's tests of this slab with Cl, CO and an adatom, a finer k-mesh than the energies' moved an energy of adsorption by up to 0.04 eV (2.1%), a wider cell (where the site was the same) by 0.010 eV (0.5%), and more held layers by 0.02 eV (0.8%), where the percentages are of those energies' mean size.", "series": ["Thermal ALD on W(110) with O2, in which the metal's precursor changes", "Thermal ALD on W(110) from WCl6, in which the co-reactant changes", "Thermal ALD from WCl6 and O2, in which the film or its face changes"], "conditions": "WCl6 at 10 Pa for 2 s, then O2 at 100 Pa for 10 s, each followed by 5 s in vacuum.", "method": {"slab": "The slab was cut from the crystal at rev-vdW-DF2's lattice (a = 3.172 Å), and is 6.7 Å thick, with its lowest 50% of atoms held.", "dft": "Plane-wave PAW DFT in our DFT code. Each adsorbed fragment and each step was calculated alone on a slab about 11 to 14 Å wide. Learned potentials proposed poses and paths, and rev-vdW-DF2 gave the structures and the adsorbates' harmonic vibrations. r²SCAN+rVV10, optB88-vdW and RPBE are single points on those. optB88-vdW is close kin to rev-vdW-DF2, so their agreement shows little. RPBE has no dispersion, and can leave a molecule unbound on those structures, which acts as a false barrier to its landing, so its kinetics means little for bulky precursors.", "network": "The steps were listed by rule: the loss of each ligand, the scissions of small fragments, chosen transfers of H and of ligands, and the ways to volatile products. A step outside that list may be faster. A metal complex or silane that any of our cycles doses is taken only in the pose in which it lands, even where a step makes it on the face. Some have a form that is lower by 0.2 to about 2 eV, so such a step can be far too slow.", "rates": "Harmonic transition-state theory, on the adsorbates' own modes less a saddle's lowest, with those under 50 cm⁻¹ raised to that, and ideal gases with their full entropy. There's no tunnelling, and equivalent paths count once. Diffusion and a molecule's landing in its adsorbed state are assumed to have no barrier. An atom joins or leaves a solid, with no barrier, as a bare adatom. On a flat face a lone one usually lies well above the solid, so the last ligand may leave more easily at a real step or island. A metal atom can also do so with one of the face's O, as at a kink, and in a further run with one halogen. Either can give etching, which may or may not be real. Where DFT's layers of a compound film's own elements, or of Al or Zn, gather into islands, atoms also pass straight between those and the solids, which can speed etching as well as growth, though a step's values are a lone adatom's. Other atoms first have to leave theirs.", "simulation": "Our own mean-field rate equations, with 15 sites a nm² and nothing fitted to measurements, ran from the clean face for up to 100 cycles. Residues can go on building up for thousands, so even a growth that isn't marked as still changing may later fall, or stop. By-products never return, one with a metal, Si or B but no C or H leaves no faster than its vapour pressure in that functional allows (where it isn't also a reactant, and the calculated solids and 100 Pa of O2 can make it up; RPBE's is often many powers of ten above the others', and can give false etching), and the face keeps its structure. In a cycle, residues stay on top and block the face, and a solid that their chemical potentials favour is only noted. The precursor was also run by itself, on the steps that all its cycles on this face share, and once more with its metal's carbides, nitrides, oxides and phosphides free to grow and one atomic layer of the film within reach. Any carbon of its own can also become graphite, with no barrier, in a third such run, and in no other. In those three its own O, and its N except on a nitride, are crowded as its other fragments are. No other solid has a surface of its own, so the model can miss the growth of an oxide that ends a real window. The cycles ended sooner only where they repeated exactly, or were very slow to integrate. Any others are marked as still changing if their deposit varied by over 5% plus 0.005 atoms a nm² in the last 30, unless they swing. A swing's mean can depend on the time steps. Bare foreign adatoms that are under 1e-20 a site name no solid, unless the face also holds islands of them, or bare carbon chains.", "crowding": "A fragment's binding weakens as in DFT's layers of it, or of one with the same two or more atoms other than H, and steeply beyond the densest, which a small cell can make too sharp for a large ligand. Any other, and NH3, is raised by the layer's spreading pressure times its van der Waals footprint, and if it's volatile by at most its binding. Any attraction in DFT's layers is left out, unless single atoms gather into islands. A gas with a calculated vapour pressure counts as volatile above 1e-4 Pa, a sharp switch that can itself start or stop the growth. Only this cycle's own layers lend their curves, so another cycle on this face may crowd the same fragment differently. A molecule that may lie on top of the layer takes almost no room, so one that evaporates slowly can pile up past a layer. A metal complex's saddle is raised as its reactants are, and any other by the mean of its two sides. There are no hydrogen bonds between unlike species, so NH3 and H2O are hindered too much. In 5678 of our rev-vdW-DF2 calculations of a fragment or a saddle in a layer of another, made after this rule was chosen, the mean rise was 0.52 eV, and 0.80 eV by this rule, whose mean error was 0.50 eV (77% of the rises' mean size). 40% of those layers were of O, CO, Cl or F, and 75% on pure metals. A full layer can jam, since a step's products need their whole size in it, which can give a false lack of growth. Growth can be very sensitive to those sizes: making one residue 7% smaller cut one cycle's a hundredfold, and giving fragments that differ only in H their own sizes, in place of one, moved some onsets by over 200 K, in several functionals alike. The model also assumes that H crowds only H, that bare metal atoms crowd only each other, that a co-reactant's own O, N, halogen, Si, B, Al or Zn species crowd only each other (but for O beside a halide or oxide precursor), and that all the rest crowd each other. In DFT's layers those groups do crowd each other. The assumption stands in for a real layer's defects and for reactions on top of it, so the groups' amounts can add up to more than a real face holds. One further run has a single group."}, "checks_against_measurements": ["This model missed our pass mark against published processes (70% of each outcome right, and temperatures within 50 K, better than guessing their median and 75% in order). So did an earlier version, whose cases guided its changes. It ran at its own doses, on flat faces, and is fitted to no case, but wasn't built blind to any. Growth counted, self-limited or not, at any temperature that the paper tried, unless one foreign solid stayed favoured. The figures are rev-vdW-DF2's. Its new cases are too few for a pass. Of 6 processes that grew the metal, it grew it in 3, but all of those are just old cases with one more dose. In 6 that grew an oxide or a nitride, it grew no metal, but nothing else either. For 7 precursors, its temperatures of decomposition were a mean 219 K from the published ones (42% of the absolute temperature; +162 K with its sign), or 120 K (23%; +40 K) if their carbon can become graphite, against 85 K for guessing their median. Many of the published ones are only upper bounds, and one is disputed. On the old cases, which are no test of the changes, it grew the metal in 19 of the 24 that did (RPBE in 4, and rev-vdW-DF2 in 2 if every adsorbate crowds every other), and wrongly in 3 of the 11 that didn't. It was off by 78 K (16%; +58 K) in 18 lowest reported temperatures of growth, against 47 K for guessing, and by 267 K (50%; +255 K) in 8 of decomposition, or 126 K (24%; +37 K) with graphite, against 86 K. Temperatures outside 50 to 650 °C count as those ends, and without graphite 9 of the 15 precursors didn't decompose below 650 °C. Most of the processes that grew the metal burn the ligands of Ru, Rh or Ir, and none confirms the model's growth from a chloride, or of a silicide or an aluminide.", "The model also missed our pass mark on published processes for Co, Cu, Ni, Pt, W and four nitrides, with no silicide or aluminide among them. They were listed beforehand, but the model was then changed after runs on closely related cycles, and a few weren't calculated. In rev-vdW-DF2 it grew the metal in 13 of 15 that did (7 if every adsorbate crowds every other, and 4 in RPBE), though two of those were only a Cu precursor's own decomposition. The count stayed at 13 until more of nitrogen's steps were added, which made it 14, but that came after these results had been seen, so the gain is no test. It grew the metal in just 2 of 12 more that had been set aside as poorer tests. It grew a conducting nitride in 2 of 10 that did, and only from 450 °C. Of 28 that gave an oxide, another nitride or nothing, it wrongly grew the conductor in 11 (4 with that crowding), and nothing in 14. With O₂ or O₃ as the only co-reactant, all 12 processes of Co, Cu, Ni and W really gave oxides, but it gave the metal in 7. It was off by a mean 122 K (23% of the absolute temperature; +89 K with its sign) in 11 lowest reported temperatures of growth, most of all on the nitrides, against 79 K for guessing their median. In 11 temperatures of decomposition, many only bounds and none on Cu or Ni, it was off by 264 K (51%; +264 K), or 135 K (26%; +84 K) with graphite, against 66 K. Those figures count as 650 °C the 2 that didn't grow below that, and the 7 that didn't decompose (1 with graphite).", "Against the tabulated enthalpies of 26 whole reactions of 12 precursors (halides, carbonyls and RuO₄), for each molecule of precursor, the mean absolute error was 1.57 eV (47% of the mean size) in rev-vdW-DF2, 1.59 (47%) in r²SCAN+rVV10, 1.94 (57%) in optB88-vdW and 1.76 (52%) in RPBE. Every one was too far uphill in every method, so the methods' spread doesn't show this error. VASP repeated three of them in all but RPBE, and was a further 0.05 to 0.36 eV uphill (2% to 13% of the error). In rev-vdW-DF2, 93 differences between them of over 0.3 eV (5.1 on average) were 15% off, and 95% had the right sign. So rev-vdW-DF2 missed our pass mark (0.5 eV and 15%). For 3 that burn two precursors' ligands, the mean absolute error was 5.53 eV (8.9% of the mean size) in rev-vdW-DF2, 4.46 (7.1%) in r²SCAN+rVV10, 5.67 (9.1%) in optB88-vdW and 4.88 (7.8%) in RPBE. So rev-vdW-DF2 missed our pass mark (the same).", "Against 15 barriers of small molecules on Ru, Rh, Ir and NiAl, derived from measurements (three are those of functionals that match molecular beams, one of them RPBE), the mean absolute error was 0.41 eV (46% of the mean size) in rev-vdW-DF2, 0.50 (55%) in r²SCAN+rVV10, 0.35 (39%) in optB88-vdW and 0.16 (18%) in RPBE. On average rev-vdW-DF2 put the 7 from the gas 0.56 eV (77%) too low, the 5 splittings on the surface 0.29 eV (31%) too low and the 3 recombinations 0.28 eV (22%) too high. In rev-vdW-DF2, 29 differences between them of over 0.2 eV (0.87 on average) were 58% off, and 86% had the right sign. So rev-vdW-DF2 missed our pass mark (0.2 eV and 25%, with differences under 50% off and 85% right in sign). RPBE met it. Trends between faces are barely tested. No measured case had a halogen, a precursor or a large ligand, or was on Mo or a silicide.", "Against 9 binding energies of H, O and small molecules on Ru, Rh and Ir, derived from measurements, the mean absolute error was 0.33 eV (29% of the mean size) in rev-vdW-DF2, 0.49 (43%) in r²SCAN+rVV10, 0.33 (29%) in optB88-vdW and 0.29 (25%) in RPBE. In rev-vdW-DF2, all of them were too strong. RPBE's error is mostly that of NH₃ and two alkanes, which it binds too weakly or not at all. In rev-vdW-DF2, 7 differences between them of over 0.2 eV (0.61 on average) were 25% off, and 100% had the right sign. So rev-vdW-DF2 missed our pass mark (0.2 eV and 25%, with differences under 50% off and 85% right in sign). Trends between faces are barely tested. No measured case had a halogen, a precursor or a large ligand, or was on Mo or a compound."], "this_network": {"fragments": 20, "steps": {"with a saddle": 20, "with no saddle on their lowest proposed path": 2, "dropped, since a fragment of theirs falls apart by itself": 1}, "layers": 2}, "how_steps_are_given": "Each functional's list is the reaction energy and the barrier (electronic, in eV), and log10 of the rate constant per second at 200, 300 and 400 °C. All are for the bare face, and count from reactants that lie apart, so crowding changes them. A rate is the constant times each reactant's coverage, and a landing's is for one site at its dose's pressure. The bonds and the prefactor are rev-vdW-DF2's, and the prefactor goes with the electronic barrier at 300 °C. The lists of fastest steps rank only scissions, chosen transfers and desorption, and not additions or most other reverse steps, which may be faster.", "cycle": {"simulation": "rev-vdW-DF2's at 400 °C", "outcome": "no growth of W, with solid W17O47 favoured", "route": "A closed route for one unit of film, which doesn't run at any useful rate. It's pieced together from the commonest steps in any of that simulation's cycles, with a preference for taking up a co-reactant and for ordinary by-products. On balance this route takes up no O2.", "net": {"reaction": "WCl6(g) → W(s) + 3 Cl2(g)", "electronic energy, and free energy at 200, 300 and 400 °C with each gas at 1 bar, in eV": {"rev-vdW-DF2": [6.43, 5.0, 4.72, 4.45], "r²SCAN+rVV10": [6.91, 5.48, 5.2, 4.93], "optB88-vdW": [6.7, 5.27, 4.99, 4.71], "RPBE": [6.18, 4.75, 4.47, 4.19]}, "agreement": "The functionals agree on the sign at 300 °C, where they differ by up to 0.73 eV, or 15% of its mean size.", "by_other_methods": {"about": "Enthalpy at 298 K, partly from measurement. The gases and the solid's free atoms are in each method, in Gaussians, with rev-vdW-DF2's vibrations. The atoms condense by their elements' measured enthalpies of sublimation (CRC Handbook, 2000), and a compound forms from its elements in rev-vdW-DF2. It has no spin–orbit coupling, whose lowering of a heavy atom would put deposition further downhill. No rate or simulation uses it. Against the tabulated enthalpies of 12 reductions of gaseous halides and oxides by H₂, the mean absolute error was 0.46 eV (20% of the mean size) in ωB97M-V, 0.55 (23%) in ωB97M(2) and 0.35 (15%) in CCSD(T). So ωB97M-V missed our pass mark (0.5 eV and 15%). On the 26 reactions by which the slabs' methods were checked, the mean absolute error was 0.72 eV (21% of the mean size) in ωB97M-V, 0.85 (25%) in ωB97M(2) and 0.32 (9.4%) in CCSD(T). On the 3 that burn ligands, the mean absolute error was 1.68 eV (2.7% of the mean size) in ωB97M-V, 1.68 (2.7%) in ωB97M(2) and 0.32 (2.1%) in CCSD(T) (on the 1 that gave a value). No scored case had Rh or Ir.", "enthalpy_at_25_°C_eV": {"CCSD(T)": 5.73, "ωB97M-V": 5.3, "ωB97M(2)": 6.26}}}, "doses": [{"dose": "WCl6", "sum": "WCl6(g) → W(s) + 3 Cl2(g)", "steps": [{"step": "WCl6(g) → WCl6*", "rev-vdW-DF2": [-3.15, 0.0, 3.6, 3.6, 3.5], "r²SCAN+rVV10": [-3.8, 0.0, 3.6, 3.6, 3.5], "optB88-vdW": [-3.18, 0.0, 3.6, 3.6, 3.5], "RPBE": [-1.64, 0.0, 3.6, 3.6, 3.5]}, {"step": "WCl6* → WCl5* + Cl*", "rev-vdW-DF2": [-3.97, 0.14, 11.3, 11.6, 11.7], "r²SCAN+rVV10": [-4.12, 0.13, 11.4, 11.7, 11.8], "optB88-vdW": [-3.73, 0.11, 11.7, 11.9, 12.0], "RPBE": [-3.22, 0.0, 13.0, 13.1, 13.0], "bonds_at_the_saddle": "W–Cl 3.34 Å", "log10_prefactor": 12.8}, {"step": "WCl5* → WCl4* + Cl*, with no saddle by assumption", "note": "Many starts of WCl5* fell apart as they relaxed on the learned potential PET-MAD, so the simulation lets it split and rejoin with no saddle, beside any path that has one. DFT didn't test that.", "reaction_energy_eV": {"rev-vdW-DF2": -0.87, "r²SCAN+rVV10": -0.96, "optB88-vdW": -0.84, "RPBE": -0.74}}, {"step": "WCl4* → WCl3* + Cl*", "note": "In DFT further bonds parted beyond its top.", "rev-vdW-DF2": [-0.52, 0.02, 12.6, 12.6, 12.6], "r²SCAN+rVV10": [-0.58, 0.0, 12.8, 12.8, 12.8], "optB88-vdW": [-0.53, 0.03, 12.5, 12.5, 12.6], "RPBE": [-0.84, 0.07, 12.1, 12.2, 12.3], "bonds_at_the_saddle": "W–Cl 2.79 Å", "log10_prefactor": 12.8}, {"step": "WCl3* → WCl2* + Cl*", "rev-vdW-DF2": [-0.89, 0.41, 8.5, 9.3, 9.8], "r²SCAN+rVV10": [-1.0, 0.43, 8.3, 9.1, 9.6], "optB88-vdW": [-0.84, 0.41, 8.5, 9.3, 9.8], "RPBE": [-0.68, 0.56, 6.9, 7.9, 8.6], "bonds_at_the_saddle": "W–Cl 2.46 Å", "log10_prefactor": 12.8}, {"step": "WCl2* → WCl* + Cl*", "rev-vdW-DF2": [0.08, 0.74, 5.3, 6.7, 7.7], "r²SCAN+rVV10": [-0.05, 0.8, 4.7, 6.2, 7.3], "optB88-vdW": [0.09, 0.75, 5.3, 6.7, 7.7], "RPBE": [-0.1, 0.79, 4.8, 6.3, 7.3], "bonds_at_the_saddle": "W–Cl 3.09 Å", "log10_prefactor": 13.2}, {"step": "WCl* → W* + Cl*", "rev-vdW-DF2": [-0.03, 0.47, 7.5, 8.4, 9.0], "r²SCAN+rVV10": [-0.03, 0.55, 6.6, 7.6, 8.3], "optB88-vdW": [0.03, 0.49, 7.3, 8.2, 8.8], "RPBE": [0.32, 0.77, 4.3, 5.7, 6.7], "bonds_at_the_saddle": "W–Cl 2.92 Å", "log10_prefactor": 12.5}, {"step": "2 Cl* → Cl2(g)", "times": "3", "note": "No minimum was found for Cl2*, whose pieces stand for it.", "rev-vdW-DF2": [5.7, 5.7, -43.9, -33.5, -26.2], "r²SCAN+rVV10": [6.27, 6.27, -50.1, -38.6, -30.5], "optB88-vdW": [5.64, 5.64, -43.4, -33.0, -25.8], "RPBE": [4.76, 4.76, -34.0, -25.3, -19.2], "log10_prefactor": 16.6}, {"step": "W* → W(s)", "reaction_energy_eV": {"rev-vdW-DF2": -1.3, "r²SCAN+rVV10": -1.36, "optB88-vdW": -1.22, "RPBE": -1.2}}]}]}, "competing_reactions": {"fastest_steps_of_each_reactant_and_ligand": {"WCl6*": [{"step": "WCl6* → WCl4* + 2 Cl*, with no saddle by assumption", "note": "Many starts of WCl6* fell apart as they relaxed on the learned potential PET-MAD, so the simulation lets it split and rejoin with no saddle, beside any path that has one. DFT didn't test that.", "reaction_energy_eV": {"rev-vdW-DF2": -4.83, "r²SCAN+rVV10": -5.08, "optB88-vdW": -4.57, "RPBE": -3.95}}, {"step": "WCl6* → WCl5* + Cl*", "values": "as above"}, {"step": "WCl6* → WCl6(g)", "rev-vdW-DF2": [3.15, 3.15, -17.0, -11.4, -7.4], "r²SCAN+rVV10": [3.8, 3.8, -24.0, -17.1, -12.3], "optB88-vdW": [3.18, 3.18, -17.4, -11.7, -7.7], "RPBE": [1.64, 1.64, -1.0, 1.9, 3.8], "log10_prefactor": 16.3}], "O2*": [{"step": "O2* → 2 O*, with no saddle by assumption", "note": "Many starts of O2* fell apart as they relaxed on the learned potential PET-MAD, so the simulation lets it split and rejoin with no saddle, beside any path that has one. DFT didn't test that.", "reaction_energy_eV": {"rev-vdW-DF2": -6.97, "r²SCAN+rVV10": -7.58, "optB88-vdW": -6.98, "RPBE": -6.43}}, {"step": "O2* → 2 O*", "rev-vdW-DF2": [-6.97, 0.11, 11.4, 11.6, 11.7], "r²SCAN+rVV10": [-7.58, 0.09, 11.6, 11.8, 11.9], "optB88-vdW": [-6.98, 0.1, 11.5, 11.6, 11.8], "RPBE": [-6.43, 0.18, 10.6, 10.9, 11.2], "bonds_at_the_saddle": "O–O 1.30 Å", "log10_prefactor": 12.5}, {"step": "O2* → O2(g)", "rev-vdW-DF2": [1.62, 1.62, -0.9, 2.0, 4.0], "r²SCAN+rVV10": [1.41, 1.41, 1.3, 3.8, 5.5], "optB88-vdW": [1.65, 1.65, -1.2, 1.7, 3.7], "RPBE": [1.17, 1.17, 3.9, 5.9, 7.3], "log10_prefactor": 16.2}]}, "the_precursor_alone": {"about": "One dose and purge of the precursor on the clean face at 400 °C, in rev-vdW-DF2's simulation.", "gases_given_off_less_taken_up_per_nm2": {"WCl6(g)": -16, "WCl5(g)": 14, "Cl2(g)": 6.8, "WCl4(g)": 0.17}, "left_on_each_nm2": {"Cl*": 10}, "doubt": "For its gases to leave at 400 °C, the model's crowding has to weaken their binding: WCl5's by at least 3.1 eV and Cl2's by at least 3.4 eV. On a real face they may stay, or react in another way.", "one_of_its_routes": "WCl6(g) → WCl5(g) + 1/2 Cl2(g)", "steps": [{"step": "WCl6(g) → WCl6*", "values": "as above"}, {"step": "WCl6* → WCl5* + Cl*", "values": "as above"}, {"step": "WCl5* → WCl5(g)", "rev-vdW-DF2": [5.7, 5.7, -41.7, -31.3, -24.0], "r²SCAN+rVV10": [6.14, 6.14, -46.4, -35.2, -27.3], "optB88-vdW": [5.54, 5.54, -40.0, -29.9, -22.8], "RPBE": [3.6, 3.6, -19.3, -12.8, -8.3], "log10_prefactor": 18.8}, {"step": "2 Cl* → Cl2(g)", "times": "1/2", "values": "as above"}]}, "by_thermodynamics": {"about": "Each reactant's most favourable overall reaction by itself or with the film, whatever its rate, among the calculated solids and this network's gases, by rev-vdW-DF2's free energy at 300 °C.", "WCl6": {"reaction": "W(s) + WCl6(g) → 2 WCl3(s)", "electronic energy, and free energy at 200, 300 and 400 °C with each gas at 1 bar, in eV": {"rev-vdW-DF2": [-1.17, -0.21, -0.03, 0.16], "r²SCAN+rVV10": [-1.44, -0.48, -0.29, -0.11], "optB88-vdW": [-1.47, -0.51, -0.32, -0.14], "RPBE": [0.65, 1.61, 1.8, 1.98]}, "agreement": "The functionals disagree on the sign at 300 °C, where they differ by up to 2.12 eV, or 348% of its mean size."}, "O2": {"reaction": "0.7234 W(s) + O2(g) → 0.04255 W17O47(s)", "electronic energy, and free energy at 200, 300 and 400 °C with each gas at 1 bar, in eV": {"rev-vdW-DF2": [-6.19, -5.28, -5.1, -4.92], "r²SCAN+rVV10": [-6.32, -5.42, -5.24, -5.06], "optB88-vdW": [-6.47, -5.56, -5.38, -5.2], "RPBE": [-5.42, -4.51, -4.33, -4.15]}, "agreement": "The functionals agree on the sign at 300 °C, where they differ by up to 1.05 eV, or 21% of its mean size."}}, "decomposition_in_the_gas": {"method": "Single points in Gaussian bases in our DFT code, on PBE0-D3(BJ) structures, for the single steps that a search with the learned potential OrbMol-v2 found likeliest. Saddles have transition-state theory's rates, and bonds that break without one a ceiling, from rejoining at every collision. The rates are for 10 Pa of the vapour in 100 Pa of N2, and are forward ones alone, so less is lost where the products rejoin. Surfaces, chains and routes of several steps aren't counted, and can be far faster. Against 5 measured rates of silanes' and aluminium alkyls' eliminations at high pressure, the rates were off by a mean factor of 18.1 in ωB97M-V, 19.8 in PBE0-D3(BJ) and 86.0 in r²SCAN-D4. As free-energy barriers, in ωB97M-V, 8 differences between them of over 0.2 eV (0.68 on average) were 29% off, and 100% had the right sign. So ωB97M-V missed our pass mark (tenfold, with differences under 50% off and 85% right in sign). No transition metal's rate was checked, nor the slowing at low pressure. These rates aren't in the simulation.", "WCl6": {"fastest_at_400_°C": "WCl6 → WCl5 + Cl", "log10 of a ceiling on the calculated channels' forward rate per second at 200, 300 and 400 °C": {"ωB97M-V": [-2.4, 0.5, 2.3], "PBE0-D3(BJ)": [-5.5, -1.7, 0.7], "r²SCAN-D4": [-8.5, -4.0, -1.0], "ωB97M(2)": [-4.7, -1.1, 1.1], "CCSD(T)": [-3.7, -0.4, 1.6]}}, "O2": {"fastest_at_400_°C": "O2 → 2 O", "log10 of a ceiling on the calculated channels' forward rate per second at 200, 300 and 400 °C": {"ωB97M-V": [-48.3, -38.7, -32.0], "PBE0-D3(BJ)": [-49.1, -39.4, -32.5], "r²SCAN-D4": [-51.4, -41.2, -34.1], "ωB97M(2)": [-47.9, -38.4, -31.7], "CCSD(T)": [-45.8, -36.6, -30.2]}}}}, "simulated_growth": {"about": "Simulated every 25 °C. Growth is the metal's atoms a nm² in the last cycle, and counts from 0.15. It's unlimited, as in chemical vapour deposition, if it's over 30 or if a dose of the precursor by itself still deposits over a quarter as much after 200 to 1,900 s of it, on the shared steps, which lack any traps or routes that this cycle's add. That deposit may then still be changing, by tenfold or more. What one reactant deposits otherwise is named at about that share, and etching is a net loss of the metal. Such rates assume an endless supply of gas. Self-limited growth needn't be saturated, since the cycle may clear the residues that stop a reactant by itself. A window is where growth is self-limited, the metal's share of the deposit is within 9 at.% of the film's, the precursor doesn't go on depositing with its residues, and no foreign solid is named. One is named only if it's favoured at the end of every dose (in unlimited growth, of the precursor's), among the elements and the incomplete set of compounds, nearly all binary, that were calculated. The face also has to hold over one atom a nm² of each of its foreign elements, even if only in whole ligands, so a solid may be favoured within a window too. Of several, the one that gains most for each of its atoms is named, though another may be more stable. All four functionals put every checked deposition from a halide, a carbonyl or RuO4 too far uphill, by about half of its enthalpy's mean size, so a lack of growth, or etching, may be false even where they agree.", "doubt": "WCl5 leaves as fast as its vapour pressure in the model allows at 50 °C in optB88-vdW. That rate is an upper bound, and the pressure can be several powers of ten off, so any etching, onset or end of growth there is unsure. Near or below the simulated amounts of O*, DFT's layers rebuild the face or react, so their saturation is unsure, and a real face may go on reacting.", "rev-vdW-DF2": {"outcomes": {"50 to 650 °C": "no growth of W, with solid W17O47 favoured"}, "°C": [100, 150, 200, 250, 300, 350, 400], "W in a cycle": [0, 0, 0, 0, 0, 0, 0], "W from the precursor alone": [0, 0, 0, 0, 0, 0, 0], "at_400_°C_where_the_cycles_give_no_growth": {"left_on_each_nm2": {"O*": 19}}}, "r²SCAN+rVV10": {"outcomes": {"50 to 75 °C": "no growth of W, with solid W17O47 favoured", "100 °C": "no growth of W, with solid WO3 favoured", "125 °C": "no growth of W, with solid W17O47 favoured", "150 °C": "no growth of W, with solid WO3 favoured", "175 to 650 °C": "no growth of W, with solid W17O47 favoured"}, "°C": [100, 150, 200, 250, 300, 350, 400], "W in a cycle": [0, 0, 0, 0, 0, 0, 0], "W from the precursor alone": [0, 0, 0, 0, 0, 0, 0], "at_400_°C_where_the_cycles_give_no_growth": {"left_on_each_nm2": {"O*": 19}}}, "optB88-vdW": {"outcomes": {"50 to 650 °C": "no growth of W, with solid W17O47 favoured"}, "°C": [100, 150, 200, 250, 300, 350, 400], "W in a cycle": [0, 0, 0, 0, 0, 0, 0], "W from the precursor alone": [0, 0, 0, 0, 0, 0, 0], "at_400_°C_where_the_cycles_give_no_growth": {"left_on_each_nm2": {"O*": 19}}}, "RPBE": {"outcomes": {"50 to 225 °C": "no growth of W, with solid WO3 favoured", "250 °C": "no growth of W, with solid W17O47 favoured", "275 °C": "no growth of W, with solid WO3 favoured", "300 to 325 °C": "no growth of W, with solid W17O47 favoured", "350 °C": "no growth of W, with solid WO3 favoured", "375 °C": "no growth of W, with solid W17O47 favoured", "400 °C": "no growth of W, with solid WO3 favoured", "425 to 450 °C": "no growth of W, with solid W17O47 favoured", "475 °C": "no growth of W, with solid WO3 favoured", "500 to 650 °C": "no growth of W, with solid W17O47 favoured"}, "°C": [100, 150, 200, 250, 300, 350, 400], "W in a cycle": [0, 0, 0, 0, 0, 0, 0], "W from the precursor alone": [0, 0, 0, 0, 0, -0.012, -0.24], "at_400_°C_where_the_cycles_give_no_growth": {"left_on_each_nm2": {"O*": 14}}}, "rev-vdW-DF2, if every adsorbate crowds every other": {"50 to 650 °C": "no growth of W, with solid W17O47 favoured"}, "rev-vdW-DF2, if a metal atom can join or leave the film with one halogen, as at a kink": {"50 to 650 °C": "no growth of W, with solid W17O47 favoured"}}, "one_simulated_cycle": {"about": "Cycle 3 of rev-vdW-DF2's simulation at 400 °C, on each nm². Only the largest amounts are given.", "doses": [{"dose": "WCl6", "gases_given_off_less_taken_up": {"O2(g)": 0.039}, "left_after_its_purge": {"O*": 19}}, {"dose": "O2", "gases_given_off_less_taken_up": {"O2(g)": -0.039}, "left_after_its_purge": {"O*": 19}}]}, "simulated_window_up_to_400_°C": {"rev-vdW-DF2": "none", "r²SCAN+rVV10": "none", "optB88-vdW": "none", "RPBE": "none", "agreement": "No functional has one.", "rev-vdW-DF2, if every adsorbate crowds every other": "none", "rev-vdW-DF2, if a metal atom can join or leave the film with one halogen, as at a kink": "none"}}